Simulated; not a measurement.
{"formula": "K2CuCr2O8·2H2O", "space_group": "P-1", "property": "magnetic ordering temperature, exchange couplings and magnons", "method": {"name": "r²SCAN+U (U = 3 eV on Cu and 1 eV on Cr) fit to collinear orders' energies, with a classical Monte Carlo", "program": "The DFT code and UppASD 6.0.2", "known_error": "Our tests had too few crystals with such spins to give its error."}, "notes": ["These values belong to the calculated collinear order, which may well not be the real one, and another order would have others.", "The couplings are from the energies of collinear orders, with the relaxed crystal held. 14 runs were made, in cells of up to 38 atoms. The k-meshes have 24 points.", "They are fitted to E = −Σ J e·e over pairs of unit vectors, so a positive J favours parallel spins. There are 7 couplings, out to 8.9 Å, which take in those of longer bonds. They have as many terms as there are energies, so nothing tests the fit.", "Without a U, this fit gave KCuF₃ five times its measured temperature, so with spins on Cu its temperatures may be far too high.", "The model leaves out anisotropy, which can hold a collinear order against a small gain.", "The Curie–Weiss temperature is much rougher than an ordering temperature, and can have the wrong sign where couplings compete.", "A coupling's neighbours are the number of such pairs that an atom of its first site has, on average.", "With the same couplings, quantum spins S would have mean-field and Curie–Weiss temperatures (S + 1)/S times as large as these classical ones.", "With a U the couplings and magnons may still be too strong. Classical spins order too low, which can hide that in the temperature.", "The remaining notes are on the crystal's structure and ground state.", "In our tests on ten oxides and oxychlorides of divalent Cu, the gap in r²SCAN with a U missed measured ones by 0.4 eV on average, and was from 1.0 too narrow to 0.4 too wide.", "r²SCAN+U can choose the wrong magnetic order, or give one to a crystal that really has none."], "caution": "Some of these results are doubtful; see the notes after them.", "structure": {"cell": {"a": 5.795, "b": 6.222, "c": 7.368, "alpha": 110.36, "beta": 95.5, "gamma": 108.04}, "sites": [["K", "2i", 0.3487, 0.6996, 0.2408], ["Cu", "1a", 0, 0, 0], ["Cr", "2i", 0.307, 0.6604, 0.7643], ["O", "2i", 0.0596, 0.9859, 0.2647], ["O", "2i", 0.089, 0.7102, 0.8907], ["O", "2i", 0.215, 0.3616, 0.6272], ["O", "2i", 0.3489, 0.8151, 0.6273], ["O", "2i", 0.4319, 0.2596, 0.0785], ["H", "2i", 0.068, 0.1404, 0.7089], ["H", "2i", 0.1064, 0.1411, 0.3829]], "relaxed_in": "r²SCAN+U (U = 3 eV on Cu and 1 eV on Cr)", "starting_structure": "a calculated one from the Open Quantum Materials Database"}, "values": {"neel_temperature_K": 0.58, "mean_field_temperature_K": 1.7, "curie_weiss_temperature_K": -1.6, "model_keeps_the_order": false, "magnon_bandwidth_meV": null, "mean_spins_with_what_they_induce_μB": {"Cu": 1.0}, "chief_couplings": [{"pair": "Cu–Cu", "distance_Å": 5.8, "neighbours": 2, "spins": "opposed", "J_meV": 0.0}, {"pair": "Cu–Cu", "distance_Å": 6.22, "neighbours": 2, "spins": "opposed", "J_meV": -0.2}, {"pair": "Cu–Cu", "distance_Å": 7.07, "neighbours": 2, "spins": "parallel", "J_meV": 0.0}, {"pair": "Cu–Cu", "distance_Å": 7.37, "neighbours": 2, "spins": "parallel", "J_meV": 0.01}, {"pair": "Cu–Cu", "distance_Å": 7.82, "neighbours": 2, "spins": "opposed", "J_meV": -0.01}, {"pair": "Cu–Cu", "distance_Å": 8.01, "neighbours": 2, "spins": "parallel", "J_meV": 0.0}, {"pair": "Cu–Cu", "distance_Å": 8.93, "neighbours": 2, "spins": "opposed", "J_meV": 0.0}]}, "ground_state": {"method": "r²SCAN+U", "program": "dft", "energy_above_hull_meV_per_atom": 0, "magnetic_order": "antiferromagnetic", "kind_of_order_is_decided_in_this_method": false}, "notes_on_the_results": {"notes": ["All of one atom's couplings add up to: Cu +0.44 meV. In such a sum each counts as positive where it favours this order. In the model, parallel spins lie 0.43 meV per spin above this order, with the structure held.", "Cooled in UppASD, the model ends in another collinear order, under 0.01 meV per spin below this order. That gain is 0.9% of the cooled state's energy. In that state the Cu–Cu pairs at 7.07 Å that are parallel in this order have a mean cosine of −1.00, and the Cu–Cu pairs at 8.01 Å that are parallel in this order have a mean cosine of −1.00.", "In a classical Monte Carlo (UppASD) the cooled state orders at 0.58 K, against 1.7 K in mean field. That state isn't the collinear order that was calculated, but is nearly level with it and has no net moment either, so its temperatures are taken for the crystal's. In one direction its order has next to no stiffness, since its layers or chains are hardly coupled or since couplings cancel, and a lone layer or chain of such spins never quite orders. So the Monte Carlo's figure is only an estimate: the temperature at which the order spreads across the finite sample that was simulated, or across one of its layers. Whether and where the real crystal orders would depend on its anisotropy and on quantum fluctuations, which are left out.", "The remaining notes are on the crystal's structure and ground state.", "The magnetic order is undecided, since the lowest states are too close to rank with confidence.", "The gap depends on the order: in r²SCAN+U and on the same k-points, another state, with a net moment of 1.0 μB per formula unit, has a gap that is 0.09 eV narrower."]}, "run_times": {"this_property": ["r²SCAN+U single point, 14 runs (38 atoms, 24 k-points, spin-polarised): 10 to 29 s each on 16 vCPUs, summing to 3.9 min.", "UppASD, classical Heisenberg Monte Carlo temperature scan with the model's ground state (2 spins and 14 couplings per cell, supercells of some thousands of spins): 48 s on 16 vCPUs (AMD EPYC).", "Together these used 75 vCPU-minutes."]}}